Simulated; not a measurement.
{"formula": "Ba2AgScO4", "space_group": "P4/mmm", "property": "relaxed structure and formation energy", "method": {"name": "r²SCAN", "program": "dft", "known_error": "On oxides and halides in our tests, it missed measured formation enthalpies by 0.07 eV per atom and volumes by 1% on average. Its competing phases and elements may have used any of our builds. Put on one zero, their energies agreed within 0.13 meV per atom in nine of ten, but about one magnetic run in fifty ended in another state."}, "notes": ["A learned potential took the relaxation's first steps, and DFT finished it. No distortion of lower symmetry was looked for, except any that an order of spins or orbitals brings, so the crystal may be unstable against one.", "The hull is built from a list of measured and predicted phases of these elements, in the same method. Most of those were relaxed by a learned potential and then loosely by DFT, which in a few left the potential's cell as it was.", "In our tests the cohesive energies of 22 transition metals missed by 0.4 eV per atom on average, and a compound carries its elements' errors in proportion.", "A label such as O1 counts that element's sites, in the structure's order.", "Our list of phases has no other structure of this formula, so none was compared.", "r²SCAN puts Cu's and Ag's filled d levels too high, so such a compound's gap is typically 0.8 to 1.5 eV too narrow, and can close."], "structure": {"cell": {"a": 4.122, "c": 8.411}, "sites": [["Ag", "1a", 0, 0, 0], ["Ba", "2h", 0.5, 0.5, 0.2794], ["Sc", "1b", 0, 0, 0.5], ["O", "2e", 0, 0.5, 0.5], ["O", "2g", 0, 0, 0.2394]], "relaxed_in": "r²SCAN", "before_relaxation": {"source": "a calculated one, made by putting other elements into a structure from the Materials Project or the Crystallography Open Database and relaxing it with the learned potential PET-OMat", "space_group": "P4/mmm", "cell": {"a": 4.17, "c": 8.48}, "sites": [["Ag", "1a", 0, 0, 0], ["Ba", "2h", 0.5, 0.5, 0.2798], ["Sc", "1b", 0, 0, 0.5], ["O", "2e", 0, 0.5, 0.5], ["O", "2g", 0, 0, 0.2386]]}}, "values": {"formation_energy_eV_per_atom": -2.714, "energy_above_hull_meV_per_atom": 0, "cohesive_energy_eV_per_atom": 5.51, "band_gap_eV": 2.33, "gap_is_direct": false, "least_direct_gap_eV": 2.47, "density_g_per_cm3": 5.71, "volume_Å3_per_atom": 17.86, "magnetic_order": "none", "dimensions_of_bonding": 3, "is_polar": false, "nearest_neighbours_Å": {"Ag–O": 2.01, "Sc–O": 2.06, "Ba–O": 2.77}, "neighbours": {"Ag": "2 O at 2.01 Å (180° apart)", "Ba": "8 O (4 at 2.77 and 4 at 2.93 Å)", "Sc": "6 O (4 at 2.06 and 2 at 2.19 Å) [ScO₆ octahedron]", "O1": "2 Sc at 2.06 Å (180° apart) and 4 Ba at 2.77 Å", "O2": "1 Ag at 2.01 Å, 1 Sc at 2.19 Å (Ag–O–Sc 180°) and 4 Ba at 2.93 Å"}, "shortest_distances_of_other_pairs_Å": {"Ba–Sc": 3.45, "Ba–Ba": 3.71, "Ag–Ba": 3.74}, "lowest_mixture_of_other_formulas": [{"formula": "Ba2AgO3", "space_group": "Immm", "share_of_atoms": 0.375, "formation_energy_eV_per_atom": -2.044, "structure_is_by_analogy": true}, {"formula": "Ba3Sc4O9", "space_group": "R-3", "share_of_atoms": 0.333, "formation_energy_eV_per_atom": -3.522, "structure_is_by_analogy": true}, {"formula": "Ba3Sc2O6", "space_group": "I4/mmm", "share_of_atoms": 0.229, "formation_energy_eV_per_atom": -3.325, "structure_is_from": "OQMD"}, {"formula": "Ag", "share_of_atoms": 0.062}], "energy_above_that_mixture_meV_per_atom": -12}, "notes_on_the_results": {"notes": ["Through its 8 O, Ba shares faces with 5 Ba and 4 Sc, and corners with 8 Ba. Through its 6 O, Sc shares faces with 8 Ba, and corners with 4 Sc (Sc–O–Sc 180°). That count leaves out Ag.", "The formation energy is relative to fcc Ag, bcc Ba, hcp Sc (ferromagnetic in r²SCAN, unlike the real metal; the moments lower that metal by about 40 meV per Sc atom) and O₂ molecules.", "The relaxed crystal is itself among the listed phases, one from OQMD.", "No moments survive from a start with parallel spins.", "The band gap is indirect, from Z to X. The least direct gap lies at X."]}, "run_times": {"relaxation_and_ground_state": ["r²SCAN single point, 2 runs (8 atoms): 8 s (294 k-points) and 10 s (64 k-points, spin-polarised) on 4 vCPUs (AMD EPYC).", "r²SCAN relaxation (8 atoms, 64 k-points, 4 steps): 9 s on 4 vCPUs (AMD EPYC).", "r²SCAN single point with band energies, 2 runs (8 atoms, 64 k-points): 8 s (bands at 14 k-points) and 9 s (bands at 65 k-points) on 4 vCPUs (AMD EPYC).", "Together these used 2.9 vCPU-minutes."]}}